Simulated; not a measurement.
{"formula": "La8As3Se4", "space_group": "C2/m", "property": "plasma frequency and Fermi velocity", "method": {"name": "r²SCAN+rVV10", "program": "The DFT code and BoltzTraP2 26.3.1", "known_error": "In our tests on 28 metals, its plasma frequencies missed the measured ones by 13% in the median and were mostly too high, most of all in the magnets Fe and FeSn, at 1.7 and 2.6 times the measured."}, "notes": ["BoltzTraP2 interpolated the bands from 2431 irreducible k-points. The sums over the Fermi surface are at 300 K, without spin–orbit coupling. The plasma frequency is Drude's, unscreened. All electrons are taken to have one mean free path λ, which isn't calculated. Correlations that make electrons heavier are left out."], "values": {"plasma_frequency_eV": 2.5, "rms_fermi_velocity_1e5_m_per_s": 4.0, "resistivity_times_mean_free_path_1e-16_ohm_m2": 34.5, "lowest_plasma_frequency_eV": 2.4, "highest_plasma_frequency_eV": 2.61, "resistivity_times_mean_free_path_along_best_axis_1e-16_ohm_m2": 32.1, "resistivity_times_mean_free_path_along_worst_axis_1e-16_ohm_m2": 36.8}, "structure": {"cell": {"a": 12.16, "b": 12.189, "c": 8.617, "beta": 134.89}, "sites": [["La", "4g", 0, 0.2473, 0], ["La", "4h", 0, 0.2489, 0.5], ["La", "4i", 0.2449, 0, 0.9949], ["La", "4i", 0.2493, 0, 0.4951], ["As", "2a", 0, 0, 0], ["As", "4f", 0.25, 0.25, 0.5], ["Se", "2b", 0, 0.5, 0], ["Se", "2c", 0, 0, 0.5], ["Se", "4e", 0.25, 0.25, 0]], "relaxed_in": "r²SCAN+rVV10", "starting_structure": "a calculated one from the Alexandria database"}, "ground_state": {"method": "r²SCAN+rVV10", "program": "dft", "energy_above_hull_meV_per_atom": 48, "magnetic_order": "none"}, "notes_on_the_results": {"notes": ["The plasma frequency is 2.61 eV at 17° from a, 2.50 along b and 2.40 at 17° from the normal to the ab plane, with a root mean square of 2.50. On their own k-mesh, these sums have 0.45 states per eV and atom at the Fermi level.", "The resistivity times λ is 32.1 × 10⁻¹⁶ Ω m² at 19° from a, 34.9 along b and 36.8 at 19° from the normal to the ab plane, with a harmonic mean of 34.5."]}, "run_times": {"this_property": ["r²SCAN+rVV10 single point with band energies, 10 runs (15 atoms, 5×5×5 k-mesh): from 29 s (bands at 60 k-points) to 3.2 min (bands at 1,215 k-points) on 16 vCPUs, summing to 14 min.", "BoltzTraP2, band interpolation and Boltzmann transport, 5 runs (15 atoms, 7 bands): from 2 s (60 irreducible k-points) to 27 s (2,431 irreducible k-points) on 4 vCPUs (AMD EPYC), summing to 40 s.", "Together these used 3.7 vCPU-hours."]}}